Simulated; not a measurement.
{"formula": "K3ScNp2Te6", "space_group": "C2/m", "property": "Bader charges", "method": {"name": "r²SCAN+rVV10, with Bader's analysis of the density", "program": "our DFT code", "known_error": "In our tests on over 100 crystals, our DFT code's and VASP's mean charges of an element differed by 0.01 e in the median, and by about 0.3 e at most, in perchlorates, where our DFT code's match a calculation with all the electrons."}, "notes": ["A Bader charge is not an oxidation state: in a salt it's usually smaller, and in an alloy it also counts how the atoms share the space.", "Our own script averages the atoms' charges, and gives any maximum of the density on a bond between two like atoms of a non-metal or metalloid to those atoms.", "The values leave out spin–orbit coupling.", "The remaining notes are on the crystal's structure and ground state.", "A partly filled 5f shell has several states in r²SCAN, and a calculation can end in one that is up to 0.1 eV per atom above the lowest, with another gap and another ranking of the magnetic orders.", "The ground state's moments on neptunium are the spins alone, without the orbital moments that spin–orbit coupling brings. The real moments on neptunium, and their order, may be quite different, or they may vanish.", "With moments on an open 5f shell, the gap in r²SCAN+rVV10 was typically one to two thirds of HSE06's in our tests, both without spin–orbit coupling, which may narrow them.", "With spin–orbit coupling a gap in r²SCAN+rVV10 is usually too narrow, so it needn't be nearer the real one than the gap without.", "r²SCAN+rVV10 can choose the wrong magnetic order, or give one to a crystal that really has none."], "caution": "The crystal's structure or ground state is in some doubt; see the notes after the results.", "structure": {"cell": {"a": 7.764, "b": 13.479, "c": 8.494, "beta": 107.91}, "sites": [["K", "2a", 0, 0, 0], ["K", "4g", 0, 0.3278, 0], ["Sc", "2d", 0, 0.5, 0.5], ["Np", "4h", 0, 0.1655, 0.5], ["Te", "4i", 0.2548, 0, 0.7126], ["Te", "8j", 0.2279, 0.3418, 0.7102]], "relaxed_in": "r²SCAN+rVV10", "starting_structure": "a calculated one from the Alexandria database"}, "values": {"mean_charges_e": {"K": 0.79, "Sc": 1.73, "Np": 1.68, "Te": -1.24}, "mean_basin_volumes_Å3": {"K": 22.3, "Sc": 12.4, "Np": 23.9, "Te": 49.3}}, "ground_state": {"method": "r²SCAN+rVV10", "program": "our DFT code", "energy_above_hull_meV_per_atom": 0, "magnetic_order": "antiferromagnetic"}, "notes_on_the_results": {"notes": ["The remaining notes are on the crystal's structure and ground state.", "In its magnetic order, a distortion strains the crystal by up to 0.3%, which is averaged out in the structure that is given.", "The ground state's band edges weren't searched for again with spin–orbit coupling, so its gap with that may be too wide."]}, "run_times": {"this_property": ["Our DFT code, r²SCAN+rVV10 single point with Bader charges (24 atoms, 72 k-points, spin-polarised): 7.7 min on 16 vCPUs (Intel Xeon)."]}}